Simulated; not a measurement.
{"formula": "Hf4Rh2In5", "space_group": "P2/m", "property": "relaxed structure and formation energy", "method": {"name": "r²SCAN", "program": "dft", "known_error": "On alloys and other crystals with few anions or none in our tests, it missed measured formation enthalpies by 0.05 eV per atom and volumes by 1.5% on average. Its competing phases and elements may have used any of our builds. Put on one zero, their energies agreed within 0.13 meV per atom in nine of ten, but about one magnetic run in fifty ended in another state."}, "notes": ["A learned potential took the relaxation's first steps, and DFT finished it. No distortion of lower symmetry was looked for, except any that an order of spins or orbitals brings, so the crystal may be unstable against one.", "The values with spin–orbit coupling rest on a further run, with no atom moved. All the others leave it out.", "The hull is built from a list of measured and predicted phases of these elements, in the same method. Most of those were relaxed by a learned potential and then loosely by DFT, which in a few left the potential's cell as it was.", "In our tests the cohesive energies of 22 transition metals missed by 0.4 eV per atom on average, and a compound carries its elements' errors in proportion.", "The states at the Fermi level are averaged over about 0.1 eV.", "A label such as Hf1 counts that element's sites, in the structure's order.", "The formation energy is relative to hcp Hf, fcc Rh and tetragonal In.", "Our list of phases has no other structure of this formula, so none was compared."], "values": {"formation_energy_eV_per_atom": -0.518, "energy_above_hull_meV_per_atom": 20, "cohesive_energy_eV_per_atom": 4.91, "band_gap_eV": 0.0, "states_at_fermi_level_per_eV_per_atom": 0.38, "unenhanced_sommerfeld_coefficient_mJ_per_K2_per_mol_of_atoms": 0.9, "density_g_per_cm3": 10.86, "volume_Å3_per_atom": 20.76, "magnetic_order": "none", "formation_energy_with_spin_orbit_eV_per_atom": -0.522, "band_gap_with_spin_orbit_eV": 0.0, "states_at_fermi_level_with_spin_orbit_per_eV_per_atom": 0.38, "dimensions_of_bonding": 3, "is_polar": false, "nearest_neighbours_Å": {"Hf–Rh": 2.66, "Rh–In": 2.84, "In–In": 2.99}, "neighbours": {"Hf1": "4 Rh (2 at 2.72 and 2 at 2.78 Å), 6 In (2 at 3.17, 2 at 3.20 and 2 at 3.26 Å) and 3 Hf (2 at 3.25 and 1 at 3.46 Å)", "Hf2": "2 Rh at 2.66 Å (75° apart), 8 In (4 at 3.09, 2 at 3.13 and 2 at 3.22 Å) and 2 Hf at 3.25 Å", "Rh": "6 Hf (2 at 2.66, 2 at 2.72 and 2 at 2.78 Å), 1 Rh at 2.78 Å and 2 In at 2.84 and 2.90 Å", "In1": "6 In (2 at 2.99, 2 at 3.07 and 2 at 3.25 Å) and 4 Hf at 3.09 Å", "In2": "1 Rh at 2.90 Å, 5 In at 3.07 to 3.30 Å and 6 Hf (2 at 3.17, 2 at 3.22 and 2 at 3.26 Å)", "In3": "1 Rh at 2.84 Å, 5 In at 2.99 to 3.33 Å and 6 Hf (2 at 3.09, 2 at 3.13 and 2 at 3.20 Å)"}, "lowest_mixture_of_other_formulas": [{"formula": "Hf3Rh2In3", "space_group": "P-62m", "share_of_atoms": 0.636, "formation_energy_eV_per_atom": -0.642, "structure_is_by_analogy": true}, {"formula": "Hf2In5", "space_group": "P4/mbm", "share_of_atoms": 0.239, "formation_energy_eV_per_atom": -0.251, "structure_is_from": "the Materials Project"}, {"formula": "Hf5Rh2In4", "space_group": "Pbam", "share_of_atoms": 0.125, "formation_energy_eV_per_atom": -0.555, "structure_is_from": "the Materials Project"}], "energy_above_that_mixture_meV_per_atom": 20}, "structure": {"cell": {"a": 7.582, "b": 3.253, "c": 9.283, "beta": 93.99}, "sites": [["Hf", "2m", 0.2922, 0, 0.566], ["Hf", "2m", 0.3085, 0, 0.1472], ["Rh", "2n", 0.4175, 0.5, 0.3616], ["In", "1b", 0, 0.5, 0], ["In", "2n", 0.0348, 0.5, 0.3313], ["In", "2n", 0.3459, 0.5, 0.8629]], "relaxed_in": "r²SCAN", "before_relaxation": {"source": "a calculated one, made by putting other elements into a structure from the Materials Project or the Crystallography Open Database and relaxing it with the learned potential PET-OMat", "space_group": "P2/m", "cell": {"a": 7.574, "b": 3.303, "c": 9.339, "beta": 94.14}, "sites": [["Hf", "2m", 0.2937, 0, 0.5666], ["Hf", "2m", 0.3062, 0, 0.1485], ["Rh", "2n", 0.4172, 0.5, 0.3612], ["In", "1b", 0, 0.5, 0], ["In", "2n", 0.0342, 0.5, 0.3338], ["In", "2n", 0.347, 0.5, 0.8634]]}}, "notes_on_the_results": {"notes": ["No lower state came from starting with parallel or opposed spins."]}, "run_times": {"relaxation_and_ground_state": ["The learned potential PET-MAD, first guess at the structure, which DFT may not use (11 atoms): 14 s on 4 vCPUs (Intel Xeon).", "r²SCAN single point, 5 runs (11 atoms): from 13 s (144 k-points, light settings) to 21 s (48 k-points, spin-polarised) on 4 vCPUs (AMD EPYC), summing to 81 s.", "r²SCAN single point, 9 runs: from 10 s (11 atoms, 144 k-points, spin-polarised, light settings) to 26 s (22 atoms, 72 k-points, spin-polarised, light settings) on 16 vCPUs (AMD EPYC), summing to 2.7 min.", "r²SCAN relaxation (11 atoms, 160 k-points, 6 steps): 16 s on 16 vCPUs (AMD EPYC).", "r²SCAN single point with band energies (11 atoms, 192 k-points, bands at 289 k-points): 18 s on 16 vCPUs (AMD EPYC).", "r²SCAN single point with density of states (11 atoms, 108 k-points, 864-point k-mesh for the density of states): 14 s on 16 vCPUs (AMD EPYC).", "r²SCAN+SOC single point with density of states (11 atoms, 108 k-points, 864-point k-mesh for the density of states): 85 s on 16 vCPUs (AMD EPYC).", "Together these used 85 vCPU-minutes."]}}